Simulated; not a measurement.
{"material": "amorphous Si₇₂Ca₁₇Y₁₁ oxynitride with 59% N", "nominal_atomic_percent": {"Ca": 7.17, "N": 34.11, "O": 23.71, "Si": 30.37, "Y": 4.64}, "how_its_cells_were_made": "The learned potential PET-MAD-S 1.6 cooled 6 melts of about 100 atoms (starting temperature 3700 to 4200 K) at 81 to 92 K/ps, with its pressure corrected to DFT's, to 45% of their starting temperature, and then to 300 K in a few ps. VASP, in r²SCAN+rVV10 without spin, then relaxed each glass's atoms and volume at 0 K. Springs kept the hot anions from pairing. So fast a quench leaves more disorder than a real glass has, and the composition may really crystallise or unmix.", "cell": "Number 1 of 6. One cell's values scatter about the glass's.", "atoms_in_the_cell": {"Ca": 7, "N": 35, "O": 24, "Si": 31, "Y": 5}, "structure": {"method": "A learned potential's quench, last relaxed in r²SCAN+rVV10 by our DFT code.", "cubic_cell_side_angstrom": 10.835, "positions_angstrom": {"Ca": [[9.24, 3.97, 10.29], [4.44, 7.24, 7.44], [3.29, 10.82, 5.67], [9.61, 3.46, 3.12], [0.0, 6.84, 1.54], [3.02, 0.42, 9.31], [7.38, 7.97, 0.1]], "N": [[8.19, 6.05, 3.49], [3.01, 8.5, 8.74], [2.62, 9.1, 0.5], [4.43, 9.51, 2.64], [2.19, 8.31, 4.19], [6.76, 0.51, 1.75], [1.5, 10.32, 7.21], [2.39, 2.8, 1.54], [10.54, 7.99, 4.55], [2.99, 5.36, 8.6], [1.52, 3.76, 6.74], [6.17, 5.67, 1.35], [0.06, 5.45, 8.49], [4.74, 8.6, 5.3], [0.06, 8.45, 8.76], [9.55, 3.07, 8.11], [7.63, 8.21, 5.18], [7.31, 1.46, 7.57], [1.24, 7.39, 6.8], [3.83, 1.41, 3.57], [4.03, 6.63, 3.11], [0.46, 10.68, 10.59], [4.28, 7.35, 0.31], [7.83, 3.81, 1.69], [1.53, 5.61, 4.46], [9.81, 0.23, 8.34], [6.55, 10.64, 4.46], [5.74, 0.69, 9.55], [9.22, 6.99, 6.87], [5.3, 2.91, 1.03], [10.16, 4.33, 5.67], [7.12, 8.58, 2.43], [1.19, 2.66, 4.11], [0.19, 9.15, 2.09], [3.74, 5.57, 5.85]], "O": [[6.44, 9.68, 7.15], [9.6, 9.83, 6.1], [7.91, 2.83, 4.52], [4.17, 0.53, 0.85], [9.78, 1.1, 3.47], [4.59, 0.71, 7.32], [10.58, 1.27, 5.95], [1.05, 10.62, 4.38], [2.0, 0.16, 2.08], [4.35, 3.52, 6.97], [8.87, 9.56, 10.47], [6.23, 5.38, 7.07], [1.1, 4.04, 10.36], [3.57, 2.71, 9.85], [1.59, 6.65, 10.48], [8.48, 1.72, 10.16], [3.63, 4.92, 0.79], [10.49, 2.47, 1.1], [0.36, 4.73, 1.95], [5.62, 9.5, 0.22], [8.77, 6.27, 0.81], [6.85, 4.2, 9.93], [5.94, 4.3, 4.73], [3.52, 4.0, 3.65]], "Si": [[1.53, 5.33, 9.44], [0.91, 4.12, 5.16], [2.7, 2.66, 3.21], [7.68, 7.62, 3.61], [6.27, 9.3, 5.53], [6.47, 4.05, 0.67], [3.58, 0.28, 2.36], [5.19, 4.67, 6.07], [4.53, 6.11, 1.45], [0.72, 9.14, 3.67], [3.72, 3.28, 0.53], [1.57, 8.75, 7.87], [2.96, 4.54, 7.16], [5.77, 0.37, 0.34], [8.78, 1.62, 8.55], [10.73, 10.78, 6.96], [0.9, 3.49, 1.07], [9.28, 8.24, 5.76], [10.64, 4.05, 7.35], [1.17, 7.19, 5.12], [10.62, 7.0, 7.79], [6.06, 0.31, 7.92], [3.89, 8.23, 3.87], [0.27, 1.21, 4.37], [3.24, 5.51, 4.19], [1.24, 9.97, 1.03], [6.43, 10.08, 2.85], [2.8, 7.77, 10.25], [4.26, 8.94, 0.95], [10.2, 9.86, 9.56], [7.8, 5.52, 1.91]], "Y": [[8.24, 1.04, 5.48], [9.29, 0.62, 1.03], [5.54, 2.9, 8.81], [8.06, 5.09, 5.67], [6.11, 2.57, 3.23]]}}, "density": {"method": "The volume that VASP's r²SCAN+rVV10 gave after the learned potential's quench.", "known_error": "It was 4% from the measured density (root mean square) in 45 oxide glasses and dense films.", "g_per_cm3": 3.22}, "thermal_conductivity": {"method": "Calculated by the harmonic theory of Allen and Feldman, in r²SCAN+rVV10 without spin, by our plane-wave PAW DFT code. That relaxed the cell's atoms again at its volume, to 0.003 eV/Å, and found its force constants by perturbation theory, at 500 eV and Γ. They were interpolated to 4×4×4 wavevectors, with the long-ranged forces of the Born charges. A mode's diffusivity sums its couplings to the others by the heat flux, and we gave that sum's delta function a Gaussian's standard deviation of 1.5 meV, which is four spacings of the lower half of the modes. The modes have Bose–Einstein statistics, and the structure is frozen at every temperature. Anharmonicity, the long free paths of sound waves, any electrons' heat and a film's interfaces are left out.", "known_error": "It usually reads low, and it failed its check on films. For about 55 bulk oxide glasses at room temperature, it gave a median 0.8 of the measured value, and 0.65 to 1.1 for eight in ten. About a quarter of those were measured as diffusivities, which we multiplied by our own heat capacities. For 19 oxide and nitride films the median was 0.8 too, but that range was 0.5 to 1.6, and it predicted the changes between one laboratory's films no better than assuming none. In–Zn and In–Ga–Zn oxides read 0.45 to 0.75, and no oxide of Hf or Zr could be checked. Other temperatures are nearly unchecked, and the cold values can be much lower still, as Si₃N₄'s was at 100 K.", "at_300_k_w_per_m_k": 0.951, "along_x_y_and_z_at_300_k_w_per_m_k": [0.887, 0.968, 0.996], "by_temperature_w_per_m_k": {"100 K": 0.412, "150 K": 0.615, "200 K": 0.763, "250 K": 0.87, "300 K": 0.951, "400 K": 1.06, "500 K": 1.12, "600 K": 1.17}}, "dielectric_response": {"method": "Perturbation theory in r²SCAN+rVV10 by our DFT code, on a shifted 2×2×2 mesh, with the ions' part from the harmonic modes at Γ. One soft mode can dominate that part in a cell.", "known_error": "These weren't themselves checked against measurements. In 356 oxide cells both constants were a median 2% above those of a method in VASP, whose static constant erred by about 25% against measured oxides. That one was 1.6 to 1.8 times too high for five of nine films with much La or Zr, and only 0.4 to 0.6 of the four highest measured constants, those of Nb₂O₅, SrTa₂O₆, LaLuO₃ and a bismuth borate.", "electronic_dielectric_constant": 3.61, "static_dielectric_constant": 11.1, "mean_born_charges_e": {"Ca": 2.46, "N": -2.36, "O": -2.05, "Si": 3.1, "Y": 3.73}}, "run_times": ["r²SCAN+rVV10 relaxation, perturbation theory with a field and Allen–Feldman sums in our DFT code (102 atoms): 438 s on 16 vCPUs (AMD EPYC)."]}